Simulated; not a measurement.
{"formula": "K5YbMo4O16", "space_group": "C2/c", "property": "relaxed structure and formation energy", "method": {"name": "r²SCAN", "program": "dft", "known_error": "On oxides and halides in our tests, it missed measured formation enthalpies by 0.07 eV per atom and volumes by 1% on average. Its competing phases and elements may have used any of our builds. Put on one zero, their energies agreed within 0.13 meV per atom in nine of ten, but about one magnetic run in fifty ended in another state."}, "notes": ["The values with spin–orbit coupling rest on a further run, with no atom moved and the spins started along c. All the others leave it out.", "The hull is built from a list of measured and predicted phases of these elements, in the same method. Most of those were relaxed by a learned potential and then loosely by DFT, which in a few left the potential's cell as it was.", "In our tests the cohesive energies of 22 transition metals missed by 0.4 eV per atom on average, and a compound carries its elements' errors in proportion.", "A label such as K1 counts that element's sites, in the structure's order.", "The formation energy is relative to bcc K, fcc Yb, bcc Mo and O₂ molecules.", "Our list of phases has no other structure of this formula, so none was compared.", "r²SCAN binds trivalent Yb too weakly, by about 0.6 eV for each Yb atom beyond its usual error, and divalent YbCl₂ by 0.4, in our tests against measurement. It also puts Yb's filled 4f levels too high, which narrows the gap of a compound of divalent Yb or closes it.", "Beside the open 4f shell of trivalent Ce, Eu or Yb, the gap in r²SCAN usually opens at the 4f levels, and was 4 to 8 times too narrow in our tests on five oxides.", "With spin–orbit coupling a gap in r²SCAN is usually too narrow, so it needn't be nearer the real one than the gap without.", "r²SCAN can choose the wrong magnetic order, or give one to a crystal that really has none."], "caution": "Some of these results are doubtful; see the notes after them.", "values": {"formation_energy_eV_per_atom": -2.401, "energy_above_hull_meV_per_atom": 0, "cohesive_energy_eV_per_atom": 5.26, "band_gap_eV": 1.01, "gap_is_direct": false, "least_direct_gap_eV": 1.02, "density_g_per_cm3": 3.88, "volume_Å3_per_atom": 16.58, "magnetic_order": "ferromagnetic", "kind_of_order_is_decided_in_this_method": false, "net_moment_μB_per_formula_unit": 1.0, "formation_energy_with_spin_orbit_eV_per_atom": -2.405, "band_gap_with_spin_orbit_eV": 0.8, "dimensions_of_bonding": 3, "is_polar": false, "nearest_neighbours_Å": {"Mo–O": 1.73, "Yb–O": 2.2, "K–O": 2.59}, "neighbours": {"K1": "10 O at 2.91 to 3.27 Å [2 more O at 3.60 Å]", "K2": "8 O at 2.59 to 3.20 Å [1 more O at 3.49 Å]", "K3": "8 O at 2.66 to 3.15 Å", "Yb": "6 O (2 at 2.20, 2 at 2.23 and 2 at 2.26 Å) [YbO₆ octahedron, angles 81 to 102°]", "Mo1 and Mo2": "4 O at 1.73 to 1.83 Å [MoO₄ tetrahedron, angles 107 to 114°]", "O1 and O2": "1 Mo at 1.73 to 1.74 Å and 2 K (1 at 2.59 to 2.66 and 1 at 2.91 to 3.00 Å)", "O3, O4 and O5": "1 Mo at 1.80 to 1.83 Å, 1 Yb at 2.20 to 2.26 Å and 2 K at 2.90 to 3.20 Å", "O6 and O7": "1 Mo at 1.76 to 1.77 Å and 4 K at 2.68 to 3.15 Å", "O8": "1 Mo at 1.75 Å and 3 K (1 at 2.71, 1 at 2.82 and 1 at 3.27 Å)"}, "shortest_distances_of_other_pairs_Å": {"K–K": 3.48, "K–Mo": 3.56, "Yb–Mo": 3.71, "K–Yb": 3.83}, "lowest_mixture_of_other_formulas": [{"formula": "K2MoO4", "space_group": "C2/m", "share_of_atoms": 0.538, "formation_energy_eV_per_atom": -2.282, "structure_is_from": "the Materials Project"}, {"formula": "KYbMo2O8", "space_group": "Pbcn", "share_of_atoms": 0.462, "formation_energy_eV_per_atom": -2.533}], "energy_above_that_mixture_meV_per_atom": -3}, "measured": ["The calculation began from the structure of COD 1532946 (Journal of Solid State Chemistry 176, 76, 2003).", "Measured: volume 16.53 Å³/atom (diffraction)."], "structure": {"cell": {"a": 14.778, "b": 12.116, "c": 10.572, "beta": 114.32}, "sites": [["K", "4e", 0, 0.1075, 0.25], ["K", "8f", 0.2058, 0.3718, 0.5675], ["K", "8f", 0.2169, 0.0997, 0.063], ["Yb", "4e", 0, 0.6157, 0.25], ["Mo", "8f", 0.0903, 0.3646, 0.1375], ["Mo", "8f", 0.104, 0.1334, 0.6561], ["O", "8f", 0.0207, 0.0957, 0.9223], ["O", "8f", 0.0277, 0.3151, 0.4005], ["O", "8f", 0.1085, 0.4896, 0.2374], ["O", "8f", 0.0985, 0.3971, 0.9761], ["O", "8f", 0.1095, 0.2702, 0.7315], ["O", "8f", 0.1546, 0.1303, 0.5322], ["O", "8f", 0.1691, 0.0338, 0.7833], ["O", "8f", 0.1744, 0.2601, 0.2241]], "relaxed_in": "r²SCAN", "before_relaxation": {"source": "a measured one from the Crystallography Open Database", "space_group": "C2/c", "cell": {"a": 14.824, "b": 12.129, "c": 10.515, "beta": 114.56}, "sites": [["K", "4e", 0, 0.1132, 0.25], ["K", "8f", 0.2059, 0.3714, 0.568], ["K", "8f", 0.2159, 0.1056, 0.0599], ["Yb", "4e", 0, 0.619, 0.25], ["Mo", "8f", 0.0913, 0.3667, 0.139], ["Mo", "8f", 0.1035, 0.132, 0.655], ["O", "8f", 0.0137, 0.0973, 0.9247], ["O", "8f", 0.0259, 0.3216, 0.4008], ["O", "8f", 0.0959, 0.4839, 0.2324], ["O", "8f", 0.1056, 0.3914, 0.9894], ["O", "8f", 0.1126, 0.2672, 0.7327], ["O", "8f", 0.1495, 0.1203, 0.5305], ["O", "8f", 0.1654, 0.031, 0.7752], ["O", "8f", 0.1662, 0.2649, 0.2342]]}}, "notes_on_the_results": {"notes": ["DFT reaches this structure both by itself and after a learned potential has taken the relaxation's first steps. No distortion of lower symmetry was looked for, except any that an order of spins or orbitals brings, so the crystal may be unstable against one.", "Another state ties with parallel spins, which are shown by convention.", "The lowest orders that were compared lie within 1 meV per magnetic atom of each other, so in this method the crystal would order only below about 10 K, if at all, unless other pairs of spins couple more strongly.", "Through its 6 O, Yb shares corners with 6 Mo. Through its 4 O, Mo1 shares corners with 2 Yb. Through its 4 O, Mo2 shares a corner with 1 Yb. That count leaves out K.", "The relaxed crystal is itself among the listed phases, one from the Materials Project, and the Materials Project or the COD lists a sample in its space group.", "The magnetic order is undecided, since the lowest states are too close to rank with confidence.", "The band gap is indirect, from the zone-boundary point k = (1, 0, 0) to Γ. Both edges of the gap belong to the minority spin. The least direct gap within one spin lies at the zone-boundary point k = (1, 0, 0). Here k is in the reciprocal axes of the conventional cell.", "Its band edges weren't searched for again with spin–orbit coupling, so its gap with that may be too wide."]}, "run_times": {"relaxation_and_ground_state": ["The learned potential PET-MAD, first guess at the structure, which DFT may not use (52 atoms): 16 s on 4 vCPUs (AMD EPYC).", "r²SCAN single point, 15 runs (spin-polarised): from 12 s (52 atoms, 9 k-points, light settings) to 9.3 min (104 atoms, 24 k-points) on 16 vCPUs, summing to 21 min.", "r²SCAN single point (52 atoms, 9 k-points, light settings): 27 s on 4 vCPUs (Intel Xeon).", "r²SCAN relaxation, 2 runs (52 atoms, spin-polarised, 7 steps): 41 s (12 k-points) and 91 s (24 k-points) on 16 vCPUs.", "r²SCAN single point with band energies, 3 runs (52 atoms, spin-polarised): from 21 s (9 k-points, bands at 12 k-points) to 72 s (48 k-points, bands at 37 k-points) on 16 vCPUs (AMD EPYC), summing to 2.4 min.", "r²SCAN+SOC single point with band energies (52 atoms, 9 k-points, bands at 12 k-points): 63 s on 16 vCPUs (AMD EPYC).", "Together these used 7.2 vCPU-hours."]}}